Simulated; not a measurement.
{"formula": "Ca2MnPd3As4", "space_group": "P-4m2", "property": "Bader charges", "method": {"name": "r²SCAN, with Bader's analysis of the density", "program": "our DFT code", "known_error": "In our tests on over 100 crystals, our DFT code's and VASP's mean charges of an element differed by 0.01 e in the median, and by about 0.3 e at most, in perchlorates, where our DFT code's match a calculation with all the electrons."}, "notes": ["Sites are numbered by element in the order of the structure's list, and are given only where an element's atoms differ by 0.05 e or more.", "A Bader charge is not an oxidation state: in a salt it's usually smaller, and in an alloy it also counts how the atoms share the space.", "Our own script averages the atoms' charges, and gives any maximum of the density on a bond between two like atoms of a non-metal or metalloid to those atoms.", "Electrons between the atoms, as in an electride, count as an atom's unless the density has a maximum there.", "The remaining notes are on the crystal's structure and ground state.", "A non-collinear magnetic order, of which none was calculated, may be lower.", "r²SCAN can give a metal moments that are too large, or that the real one lacks, and can choose the wrong order."], "caution": "The crystal's structure or ground state is in some doubt; see the notes after the results.", "structure": {"cell": {"a": 4.202, "c": 10.833}, "sites": [["Ca", "2g", 0, 0.5, 0.2513], ["Mn", "1a", 0, 0, 0], ["Pd", "1b", 0.5, 0.5, 0], ["Pd", "2g", 0, 0.5, 0.6331], ["As", "1c", 0.5, 0.5, 0.5], ["As", "1d", 0, 0, 0.5], ["As", "2g", 0, 0.5, 0.8613]], "relaxed_in": "r²SCAN", "starting_structure": "a calculated one from the Alexandria database"}, "values": {"mean_charges_e": {"Ca": 1.46, "Mn": 0.82, "Pd": -0.52, "As": -0.55}, "charges_of_unlike_sites_e": {"Pd1": -0.48, "Pd2": -0.53, "As1": -0.18, "As2": -0.17, "As3": -0.92}, "mean_basin_volumes_Å3": {"Ca": 14.0, "Mn": 13.6, "Pd": 20.6, "As": 21.9}}, "ground_state": {"method": "r²SCAN", "program": "our DFT code", "energy_above_hull_meV_per_atom": 51, "magnetic_order": "antiferromagnetic"}, "notes_on_the_results": {"notes": ["The remaining notes are on the crystal's structure and ground state.", "In its magnetic order, a distortion strains the crystal by up to 0.6% and shifts atoms by up to 0.03 Å, which is averaged out in the structure that is given."]}, "run_times": {"this_property": ["Our DFT code, r²SCAN single point with Bader charges (20 atoms, 288 k-points, spin-polarised): 75 s on 16 vCPUs (AMD EPYC)."]}}